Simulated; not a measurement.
{"formula": "CoP", "space_group": "Pnma", "property": "the elastic constants, and the bulk, shear and Young's moduli", "method": {"name": "small strains, starting from the crystal as relaxed in revPBE", "program": "our DFT code", "run_in": "revPBE", "as_run": ["Our DFT code strained the relaxed crystal, in revPBE."], "in_general": "The cell is strained slightly along each independent direction, its atoms are relaxed, and the elastic constants are read from the stresses, in the ground state's own method and magnetic order. The moduli are Hill's means for a dense polycrystal at 0 K. They say how a perfect crystal gives at first, and nothing of when it yields or breaks. Our DFT code, VASP or ABINIT gives the forces and stresses, and our own scripts fit the constants to them. Outside our DFT code they also relax the atoms, and they correct VASP's stress for its cutoff."}, "notes": ["Our DFT code strained the relaxed crystal, in revPBE."], "values": {"bulk_modulus_in_GPa": 187, "shear_modulus_in_GPa": 106, "Young's_modulus_in_GPa": 267}, "structure": {"cell": {"a": 5.09, "b": 3.282, "c": 5.57}, "sites": [["Co", "4c", -0.0004, 0.25, 0.1968], ["P", "4c", 0.1913, 0.25, 0.5822]], "relaxed_in": "revPBE", "starting_structure": "a measured one from the Crystallography Open Database"}, "notes_on_the_results": {"notes": ["Elastic constants in GPa (atoms relaxed under strains of about 2%, x along a and y in the plane of a and b): C₁₁ = 337, C₁₂ = 129, C₁₃ = 112, C₂₂ = 289, C₂₃ = 132, C₃₃ = 310, C₄₄ = 110, C₅₅ = 127, C₆₆ = 110.", "A polycrystal, by Hill's mean: bulk modulus 187 GPa, shear modulus 106 GPa, Young's modulus 267 GPa, Poisson's ratio 0.26."]}, "run_times": {"this_calculation": ["Our DFT code, revPBE relaxation in a fixed cell for the elastic constants, 6 runs (8 atoms, 3,276 k-points): from 48 s to 86 s (both of those: 5 steps) on 16 vCPUs (AMD EPYC), summing to 6.2 min."]}}